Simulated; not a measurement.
{"material": "amorphous SiO₂/largely crystalline HfO₂ with an oxide layer of 50% Ba and 50% In, at 3.6×10¹⁴ cations/cm²", "family": "thinner and thicker dipole layers between amorphous silica and largely crystalline hafnia", "design": {"dopant": "Ba", "codopant": "In", "share": 50, "cations": 4}, "added_cations_1e14_per_cm2": {"Ba": 1.81, "In": 1.81}, "method": "Learned potentials made this structure. NEP89 quenched the two films, and PET-MAD relaxed them, and then, with every mass set to 25 u, melted the middle of the stack at 5000 K, held it at 3200 K for 4.5 ps, cooled it to 1400 K in 9 ps and then to 100 K, and relaxed it. r²SCAN at 500 eV (PAW, Γ point, dipole correction) then relaxed it for up to 12 steps, towards 0.12 eV/Å. Atoms tagged 0 stayed where the potentials put them, and those tagged 2 moved as one body. The undoped stacks' and crystalline oxides' values were calculated beforehand in the DFT code, with the same PAW files. A threshold shift is the vacuum step of a blank, which is the same stack with a layer of HfO₂, less this stack's. The blank's layer has as many cations as this one. What HSE06 adds to the blank is taken from a blank with eight. No cell was tested for whether bonds still join the silica to the hafnia.", "check_against_measurements": "At this dose the method failed its check. With La, Al and Y, mean shifts from the blank were 0.165 V off, where predicting no shift gives 0.166, though the three came out in the measured order. From the stack with no layer, which wasn't the check's zero, they were 0.05 V off. The measured values were interpolated or scaled from other doses, and the other elements and quantities are unchecked at this one. No measured shift was compared for Ba. No measured shift was compared for In.", "limits": "There is no silicon channel, gate metal or fixed charge, and the layer was put at the interface by hand. The potentials have no explicit long-range electrostatics. PET-MAD's energies favour large dipoles more than r²SCAN's do, so it probably exaggerates differences between layers. The slab's free faces can set its gap. The melt's height is fixed by an assumed volume for each oxide, which the added thickness mostly repeats.", "note": "This is one small glass. Its step scatters from glass to glass by 0.6 to 1.2 V, depending on the layer, so only the mean of many is a prediction. A state's shares are as the DFT code divides it among the atoms, and another division would give other shares.", "zero_of_the_shifts": "The blank only adds HfO₂ to HfO₂, which should shift nothing, yet its vacuum step lies 0.21 ± 0.05 V from that of the stack with no layer, for an unknown cause. So the zero of these shifts is unsure by about that much, and those from the blank were mostly more negative than the measured ones.", "threshold_shift_of_all_cells_V": {"mean": -0.468, "standard_error": 0.082, "cells": 128, "mean_from_the_stack_with_no_layer": -0.255}, "r2SCAN": {"vacuum_step_hafnia_less_silica_eV": -0.726, "slab_gap_eV": 3.636, "highest_filled_state_shares": {"Si": 0.0, "O": 0.96, "Hf": 0.04, "In": 0.0, "Ba": 0.0}, "lowest_empty_state_shares": {"Si": 0.04, "O": 0.56, "Hf": 0.07, "In": 0.32, "Ba": 0.02}, "threshold_shift_V": -1.438, "largest_force_left_eV_per_angstrom": 0.115, "dopants": {"Ba": {"effective_coordination_number": 5.78, "oxygen_bond_angstrom": 2.764, "share_of_its_oxygens_on_Si": 0.83, "share_of_its_oxygens_on_Hf": 0.42}, "In": {"effective_coordination_number": 3.99, "oxygen_bond_angstrom": 2.083, "share_of_its_oxygens_on_Si": 0.57, "share_of_its_oxygens_on_Hf": 0.57}}, "Si_O_Si_bridges": 42, "oxygens_on_one_Si": 12, "O_O_bonds": 0}, "structure_from_the_learned_potentials": {"cell_angstrom": [10.5, 10.5, 28.0], "elements": "Si Si O O Si O Si O O O O O Si O O O Si O O O O Si O O Si O O O O O Si O O O O O O Si O O Si O O O Si O O O O O O Si O Si O O O Si O Si Si O Si Si Si Si Si O Si O Si O O O O Hf O Hf O O Hf O O Hf Hf Hf O Hf Hf O Hf O O O O O O O O Hf Hf O O O Hf Hf O Hf O O O O O Hf O O Hf Hf O O O Hf O O O O O Hf O O O Hf Hf O O O O Hf Hf Hf O O O O O O In O O Ba Ba O In", "tags": "111011001010100101001111001110011000111011100111001000000111101000000110222122221111121121111222212122212212221121122211112111211122212211212121111111111", "positions_angstrom": [[7.825, 9.686, 11.387], [9.084, 7.021, 11.612], [9.636, 7.406, 10.127], [8.092, 8.083, 7.827], [0.224, 2.762, 9.18], [4.89, 8.261, 12.527], [3.524, 4.917, 7.852], [3.116, 3.634, 6.908], [7.77, 0.198, 12.665], [4.098, 6.416, 5.36], [3.007, 2.818, 10.958], [0.769, 2.7, 5.931], [8.45, 3.258, 13.654], [2.774, 8.664, 6.33], [2.64, 6.227, 7.493], [7.471, 1.866, 9.937], [5.498, 5.743, 5.992], [0.713, 4.037, 10.089], [1.29, 6.825, 5.404], [4.812, 10.078, 5.924], [3.812, 8.41, 10.217], [2.261, 4.238, 10.659], [1.421, 9.782, 9.976], [3.669, 0.392, 10.874], [6.309, 0.128, 6.118], [5.06, 5.32, 7.499], [8.444, 4.695, 14.468], [2.202, 5.092, 12.043], [3.215, 4.79, 9.442], [6.863, 2.955, 7.562], [2.055, 2.389, 6.887], [5.02, 1.968, 9.167], [9.044, 9.986, 10.338], [10.346, 6.828, 7.746], [1.585, 2.335, 8.445], [8.13, 5.674, 8.84], [8.251, 8.298, 12.168], [6.826, 2.888, 11.055], [5.477, 2.178, 11.685], [6.619, 6.899, 5.936], [4.788, 4.613, 15.635], [10.438, 1.546, 10.207], [5.976, 6.883, 10.255], [3.594, 10.123, 8.359], [2.75, 7.057, 6.099], [8.036, 5.815, 11.439], [6.354, 4.232, 10.273], [7.897, 3.256, 12.148], [6.418, 1.572, 5.359], [9.166, 7.465, 5.504], [10.206, 6.715, 12.709], [3.431, 10.082, 6.753], [10.021, 4.987, 5.994], [7.791, 7.989, 6.219], [2.642, 0.963, 6.389], [6.151, 4.342, 5.385], [6.517, 0.387, 7.703], [0.067, 10.5, 10.707], [0.322, 10.111, 12.253], [3.06, 9.804, 9.819], [4.256, 1.884, 10.601], [9.66, 3.036, 7.914], [7.06, 5.674, 10.138], [9.029, 7.041, 8.666], [10.364, 6.546, 6.134], [6.956, 3.012, 5.928], [6.589, 1.735, 8.589], [8.534, 3.008, 5.532], [9.867, 3.431, 6.34], [7.436, 2.421, 14.611], [5.306, 8.211, 11.003], [7.341, 9.453, 5.666], [6.067, 7.231, 22.635], [8.46, 8.98, 20.628], [3.26, 0.23, 22.582], [0.053, 4.854, 17.542], [5.738, 1.98, 20.824], [9.877, 0.227, 21.113], [6.067, 0.231, 22.635], [3.21, 8.981, 20.625], [0.559, 2.314, 15.162], [5.209, 3.041, 15.991], [4.494, 3.668, 18.946], [8.921, 1.826, 18.319], [7.37, 3.707, 16.241], [7.211, 8.98, 22.212], [1.619, 6.295, 18.071], [5.016, 1.701, 17.657], [4.625, 7.23, 21.108], [3.568, 8.373, 16.821], [3.402, 5.334, 18.515], [0.881, 4.362, 15.744], [1.808, 6.758, 14.665], [5.738, 5.48, 20.823], [3.209, 1.981, 20.626], [0.818, 0.227, 22.638], [3.209, 5.484, 20.626], [1.744, 3.891, 18.481], [8.508, 3.731, 22.587], [7.516, 6.364, 18.77], [1.963, 5.477, 22.213], [6.067, 3.731, 22.637], [0.488, 8.979, 20.825], [8.84, 8.541, 15.142], [7.212, 5.48, 22.213], [1.963, 1.978, 22.213], [6.176, 5.332, 16.016], [7.212, 1.979, 22.213], [0.817, 3.728, 22.641], [3.258, 3.73, 22.581], [6.978, 7.98, 17.704], [4.741, 6.979, 18.929], [8.459, 1.981, 20.629], [2.301, 4.759, 14.115], [4.793, 0.128, 18.999], [3.259, 7.231, 22.584], [9.875, 7.228, 21.113], [4.626, 3.731, 21.109], [9.931, 2.657, 13.596], [9.763, 3.639, 19.069], [3.025, 1.606, 17.385], [1.759, 7.574, 16.553], [0.487, 5.478, 20.826], [0.222, 0.407, 15.17], [9.252, 7.25, 18.899], [8.494, 10.45, 17.771], [0.487, 1.978, 20.828], [1.909, 2.004, 18.898], [8.274, 5.109, 17.525], [9.46, 2.862, 16.621], [0.819, 7.228, 22.638], [1.964, 8.977, 22.212], [9.875, 3.728, 21.114], [0.246, 0.984, 18.656], [8.508, 7.23, 22.588], [8.509, 0.229, 22.586], [10.144, 6.638, 16.491], [5.121, 8.95, 17.841], [4.627, 0.232, 21.11], [9.169, 8.69, 17.236], [5.738, 8.981, 20.822], [5.463, 0.053, 16.556], [8.459, 5.482, 20.628], [3.552, 5.17, 16.512], [2.21, 2.778, 14.191], [4.266, 4.784, 14.121], [9.422, 6.549, 14.616], [0.593, 8.989, 17.154], [6.997, 2.471, 17.822], [2.223, 7.975, 12.472], [5.443, 0.573, 14.021], [6.39, 9.441, 10.657], [9.434, 10.123, 13.862]]}, "structure_after_r2SCAN": {"cell_angstrom": [10.5, 10.5, 28.0], "elements": "Si Si O O Si O Si O O O O O Si O O O Si O O O O Si O O Si O O O O O Si O O O O O O Si O O Si O O O Si O O O O O O Si O Si O O O Si O Si Si O Si Si Si Si Si O Si O Si O O O O Hf O Hf O O Hf O O Hf Hf Hf O Hf Hf O Hf O O O O O O O O Hf Hf O O O Hf Hf O Hf O O O O O Hf O O Hf Hf O O O Hf O O O O O Hf O O O Hf Hf O O O O Hf Hf Hf O O O O O O In O O Ba Ba O In", "tags": "111011001010100101001111001110011000111011100111001000000111101000000110222122221111121121111222212122212212221121122211112111211122212211212121111111111", "positions_angstrom": [[7.922, 9.578, 11.35], [9.171, 6.927, 11.596], [9.676, 7.354, 10.111], [8.092, 8.083, 7.827], [0.227, 2.732, 9.192], [4.942, 8.241, 12.511], [3.524, 4.917, 7.852], [3.116, 3.634, 6.908], [7.883, 0.074, 12.625], [4.098, 6.416, 5.36], [3.036, 2.699, 10.9], [0.769, 2.7, 5.931], [8.843, 3.014, 13.462], [2.774, 8.664, 6.33], [2.64, 6.227, 7.493], [7.513, 1.81, 9.9], [5.498, 5.743, 5.992], [0.749, 3.975, 10.14], [1.29, 6.825, 5.404], [4.812, 10.078, 5.924], [3.883, 8.353, 10.177], [2.324, 4.138, 10.66], [1.482, 9.74, 9.937], [3.773, 0.301, 10.882], [6.309, 0.128, 6.118], [5.06, 5.32, 7.499], [8.846, 4.4, 14.353], [2.42, 4.937, 12.069], [3.226, 4.749, 9.434], [6.863, 2.955, 7.562], [2.055, 2.389, 6.887], [5.039, 1.947, 9.166], [9.102, 9.895, 10.269], [10.346, 6.828, 7.746], [1.585, 2.335, 8.445], [8.13, 5.674, 8.84], [8.358, 8.208, 12.165], [6.908, 2.817, 11.049], [5.561, 2.101, 11.675], [6.619, 6.899, 5.936], [5.324, 4.104, 15.454], [10.458, 1.476, 10.174], [6.003, 6.8, 10.287], [3.594, 10.123, 8.359], [2.75, 7.057, 6.099], [8.109, 5.735, 11.44], [6.418, 4.169, 10.299], [8.063, 3.126, 12.068], [6.418, 1.572, 5.359], [9.166, 7.465, 5.504], [10.368, 6.594, 12.596], [3.431, 10.082, 6.753], [10.021, 4.987, 5.994], [7.791, 7.989, 6.219], [2.642, 0.963, 6.389], [6.151, 4.342, 5.385], [6.517, 0.387, 7.703], [0.116, 10.425, 10.665], [0.368, 9.976, 12.188], [3.114, 9.751, 9.82], [4.321, 1.807, 10.614], [9.66, 3.036, 7.914], [7.106, 5.616, 10.161], [9.029, 7.041, 8.666], [10.364, 6.546, 6.134], [6.956, 3.012, 5.928], [6.589, 1.735, 8.589], [8.534, 3.008, 5.532], [9.867, 3.431, 6.34], [8.008, 2.048, 14.465], [5.361, 8.155, 10.989], [7.341, 9.453, 5.666], [6.693, 6.699, 22.418], [9.085, 8.448, 20.411], [3.885, -0.302, 22.366], [0.622, 4.481, 17.416], [6.364, 1.449, 20.607], [10.502, -0.305, 20.896], [6.692, -0.301, 22.419], [3.836, 8.45, 20.409], [0.918, 2.048, 14.836], [5.763, 2.536, 15.798], [5.075, 3.161, 18.725], [9.554, 1.384, 18.117], [7.918, 3.275, 16.113], [7.836, 8.448, 21.996], [2.233, 5.866, 17.916], [5.669, 1.196, 17.516], [5.251, 6.699, 20.892], [4.155, 7.918, 16.684], [4.005, 4.846, 18.288], [1.33, 4.032, 15.554], [2.303, 6.456, 14.549], [6.364, 4.948, 20.606], [3.835, 1.45, 20.409], [1.443, -0.305, 22.422], [3.835, 4.952, 20.41], [2.336, 3.436, 18.236], [9.133, 3.199, 22.37], [8.081, 5.873, 18.627], [2.588, 4.946, 21.997], [6.692, 3.2, 22.42], [1.113, 8.447, 20.609], [9.294, 8.196, 15.094], [7.838, 4.948, 21.997], [2.588, 1.446, 21.997], [6.627, 4.857, 16.02], [7.837, 1.447, 21.997], [1.443, 3.196, 22.425], [3.883, 3.198, 22.365], [7.625, 7.505, 17.557], [5.406, 6.427, 18.709], [9.085, 1.45, 20.412], [2.857, 4.453, 14.095], [5.434, -0.392, 18.799], [3.885, 6.699, 22.368], [10.5, 6.696, 20.897], [5.252, 3.199, 20.892], [10.353, 2.524, 13.25], [10.36, 3.185, 18.872], [3.698, 1.11, 17.192], [2.303, 7.217, 16.448], [1.113, 4.946, 20.61], [0.488, 0.168, 14.971], [9.875, 6.702, 18.732], [9.065, 9.99, 17.77], [1.112, 1.447, 20.612], [2.557, 1.553, 18.657], [8.856, 4.677, 17.348], [9.976, 2.483, 16.42], [1.444, 6.696, 22.422], [2.589, 8.445, 21.996], [10.5, 3.196, 20.898], [0.9, 0.6, 18.336], [9.134, 6.699, 22.371], [9.134, -0.303, 22.369], [10.712, 6.28, 16.366], [5.763, 8.472, 17.622], [5.252, -0.3, 20.894], [9.725, 8.258, 17.156], [6.363, 8.449, 20.606], [6.107, -0.427, 16.368], [9.085, 4.95, 20.412], [3.987, 4.599, 16.24], [2.674, 2.454, 14.021], [4.854, 4.317, 13.928], [9.862, 6.2, 14.547], [1.15, 8.637, 17.019], [7.598, 2.017, 17.671], [2.297, 7.763, 12.394], [5.565, 0.385, 13.925], [6.482, 9.338, 10.63], [9.526, 9.883, 13.833]]}, "run_times": ["melt and quench of 2 cells with the learned potential PET-MAD, 64 runs (153 atoms): 2,117 to 4,718 s each on 4 vCPUs (AMD EPYC, Intel Xeon).", "r²SCAN relaxation, 128 runs (153 atoms): 93 to 873 s each on 16 vCPUs (AMD EPYC, Intel Xeon).", "HSE06 single point, 4 runs (153 atoms): 339 to 853 s each on 16 vCPUs (AMD EPYC, Intel Xeon)."]}